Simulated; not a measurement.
{"material": "amorphous SiO₂/largely crystalline HfO₂ with an oxide layer of Bi, at 3.6×10¹⁴ cations/cm²", "family": "thinner and thicker dipole layers between amorphous silica and largely crystalline hafnia", "design": {"dopant": "Bi", "codopant": null, "share": 50, "cations": 4}, "added_cations_1e14_per_cm2": {"Bi": 3.63}, "method": "Learned potentials made this structure. NEP89 quenched the two films, and PET-MAD relaxed them, and then, with every mass set to 25 u, melted the middle of the stack at 5000 K, held it at 3200 K for 4.5 ps, cooled it to 1400 K in 9 ps and then to 100 K, and relaxed it. r²SCAN at 500 eV (PAW, Γ point, dipole correction) then relaxed it for up to 12 steps, towards 0.12 eV/Å. Atoms tagged 0 stayed where the potentials put them, and those tagged 2 moved as one body. The undoped stacks' and crystalline oxides' values were calculated beforehand in the DFT code, with the same PAW files. A threshold shift is the vacuum step of a blank, which is the same stack with a layer of HfO₂, less this stack's. The blank's layer has as many cations as this one. What HSE06 adds to the blank is taken from a blank with eight. No cell was tested for whether bonds still join the silica to the hafnia.", "check_against_measurements": "At this dose the method failed its check. With La, Al and Y, mean shifts from the blank were 0.165 V off, where predicting no shift gives 0.166, though the three came out in the measured order. From the stack with no layer, which wasn't the check's zero, they were 0.05 V off. The measured values were interpolated or scaled from other doses, and the other elements and quantities are unchecked at this one. No measured shift was compared for Bi.", "limits": "There is no silicon channel, gate metal or fixed charge, and the layer was put at the interface by hand. The potentials have no explicit long-range electrostatics. PET-MAD's energies favour large dipoles more than r²SCAN's do, so it probably exaggerates differences between layers. The slab's free faces can set its gap. The melt's height is fixed by an assumed volume for each oxide, which the added thickness mostly repeats.", "note": "This is one small glass. Its step scatters from glass to glass by 0.6 to 1.2 V, depending on the layer, so only the mean of many is a prediction. A state's shares are as the DFT code divides it among the atoms, and another division would give other shares.", "zero_of_the_shifts": "The blank only adds HfO₂ to HfO₂, which should shift nothing, yet its vacuum step lies 0.21 ± 0.05 V from that of the stack with no layer, for an unknown cause. So the zero of these shifts is unsure by about that much, and those from the blank were mostly more negative than the measured ones.", "threshold_shift_of_all_cells_V": {"mean": -0.483, "standard_error": 0.069, "cells": 128, "mean_from_the_stack_with_no_layer": -0.269}, "r2SCAN": {"vacuum_step_hafnia_less_silica_eV": -1.022, "slab_gap_eV": 3.252, "highest_filled_state_shares": {"Si": 0.0, "O": 0.96, "Hf": 0.03, "Bi": 0.01}, "lowest_empty_state_shares": {"Si": 0.0, "O": 0.43, "Hf": 0.05, "Bi": 0.52}, "threshold_shift_V": 0.334, "largest_force_left_eV_per_angstrom": 0.039, "dopants": {"Bi": {"effective_coordination_number": 3.52, "oxygen_bond_angstrom": 2.182, "share_of_its_oxygens_on_Si": 0.46, "share_of_its_oxygens_on_Hf": 0.69}}, "Si_O_Si_bridges": 43, "oxygens_on_one_Si": 10, "O_O_bonds": 0}, "structure_from_the_learned_potentials": {"cell_angstrom": [10.5, 10.5, 28.0], "elements": "Si O O O O O O O O O Si O Si O O Si Si Si O O O O Si O O O O O Si O O Si O O O Si Si O O O O O O O O Si O Si O O Si Si Si O Si Si Si Si O O Si O O Si O O O Si O O Si O O O Hf Hf Hf O O Hf Hf O O O O Hf O O O Hf O O Hf O O O Hf O O Hf Hf Hf O Hf O O O O Hf O Hf O O O Hf Hf O O O O Hf O Hf O Hf O O O O Hf O O O O O O O Hf O O O O Hf Hf O Bi O Bi O Bi O O Bi O", "tags": "1011111110001011000010010010010011111100010010001011111110001100110001112112111111112222111212121212212112212222211121222121221212221121112112221111111111", "positions_angstrom": [[7.82, 4.25, 13.012], [1.604, 3.578, 8.567], [8.994, 1.595, 9.614], [0.369, 2.868, 10.781], [8.214, 5.177, 11.721], [8.101, 9.666, 9.769], [4.228, 6.162, 15.707], [5.148, 5.234, 10.825], [5.547, 9.362, 10.542], [5.848, 6.997, 8.93], [1.526, 3.075, 7.034], [8.261, 9.441, 5.303], [8.285, 1.11, 12.843], [1.726, 1.472, 6.968], [9.9, 7.107, 11.976], [10.128, 7.745, 16.644], [8.939, 3.014, 5.949], [4.393, 4.19, 6.976], [9.164, 0.213, 7.426], [5.529, 4.785, 5.917], [4.493, 1.223, 10.174], [5.599, 0.946, 6.131], [9.341, 0.075, 5.808], [9.584, 9.136, 15.951], [7.541, 5.536, 7.487], [2.897, 3.779, 6.37], [5.119, 2.907, 12.042], [0.413, 10.182, 5.546], [8.28, 0.438, 8.746], [2.232, 7.394, 12.212], [4.138, 5.215, 8.209], [7.196, 8.347, 5.935], [1.434, 5.348, 10.546], [7.435, 7.918, 11.699], [0.652, 0.207, 10.009], [10.232, 1.393, 10.637], [1.491, 9.441, 9.423], [6.301, 4.782, 13.273], [1.435, 9.415, 7.786], [3.192, 10.084, 5.898], [8.231, 4.339, 5.245], [9.725, 0.904, 12.101], [5.116, 2.912, 7.672], [6.744, 0.899, 8.461], [8.438, 6.731, 9.648], [7.1, 5.345, 5.927], [7.702, 2.66, 6.972], [7.386, 6.855, 8.431], [2.96, 9.643, 10.109], [7.171, 6.848, 5.247], [1.569, 3.772, 10.174], [4.662, 6.046, 9.504], [3.918, 2.037, 11.44], [7.224, 0.052, 12.144], [4.426, 10.193, 9.714], [8.514, 6.707, 11.277], [7.104, 9.37, 11.024], [1.708, 10.411, 6.53], [7.702, 8.119, 7.464], [9.097, 1.572, 5.157], [5.032, 4.506, 12.299], [3.707, 4.877, 13.119], [4.488, 10.1, 8.127], [6.295, 1.896, 7.27], [1.033, 7.964, 9.898], [3.335, 1.04, 12.59], [5.653, 8.899, 5.953], [4.717, 10.113, 6.518], [10.487, 3.394, 6.46], [2.877, 3.132, 10.855], [1.991, 6.886, 10.684], [3.426, 6.967, 9.933], [4.666, 6.034, 22.843], [5.394, 0.941, 17.535], [3.066, 4.801, 14.99], [6.104, 9.538, 21.316], [10.146, 4.507, 15.685], [0.855, 2.58, 19.221], [1.583, 4.27, 16.61], [1.793, 0.784, 18.681], [2.146, 7.909, 18.62], [9.286, 4.51, 17.494], [6.724, 6.019, 19.058], [0.789, 0.674, 16.918], [2.224, 6.036, 22.792], [0.854, 2.537, 21.311], [9.916, 9.536, 22.843], [4.99, 0.787, 21.025], [8.644, 9.812, 18.926], [4.937, 9.464, 17.329], [6.392, 2.636, 19.177], [10.238, 7.787, 21.028], [7.749, 8.084, 18.766], [4.991, 7.785, 21.029], [1.173, 5.284, 14.287], [10.24, 4.287, 21.027], [9.3, 0.766, 16.245], [2.224, 2.537, 22.784], [10.293, 2.331, 15.23], [8.77, 4.285, 22.42], [6.107, 2.536, 21.321], [7.243, 0.728, 18.642], [9.916, 6.036, 22.842], [2.016, 4.17, 18.587], [6.078, 9.456, 19.133], [4.99, 4.285, 21.028], [2.265, 0.784, 20.829], [8.738, 4.471, 14.288], [0.855, 6.037, 21.317], [2.224, 9.54, 22.789], [3.518, 4.284, 22.417], [7.475, 2.539, 22.799], [7.518, 4.282, 20.836], [7.384, 10.282, 16.673], [7.701, 4.194, 18.568], [4.836, 2.853, 17.421], [7.517, 0.792, 20.836], [3.116, 9.914, 17.9], [7.517, 7.786, 20.835], [4.665, 9.535, 22.84], [3.518, 0.784, 22.414], [8.497, 1.948, 17.653], [6.104, 6.035, 21.318], [9.765, 6.574, 15.574], [3.519, 7.785, 22.418], [7.474, 9.54, 22.789], [6.504, 7.801, 16.998], [2.268, 4.288, 20.83], [3.976, 4.687, 18.21], [8.769, 7.786, 22.419], [9.918, 2.535, 22.84], [10.238, 0.786, 21.024], [1.228, 7.786, 16.875], [3.127, 2.284, 18.274], [4.665, 2.534, 22.843], [5.0, 9.488, 15.244], [3.977, 3.108, 15.638], [5.237, 6.098, 17.404], [7.475, 6.037, 22.791], [8.34, 0.578, 14.379], [1.39, 6.044, 19.142], [2.267, 7.786, 20.834], [0.855, 9.536, 21.315], [8.77, 0.786, 22.419], [7.85, 2.649, 12.652], [3.634, 9.525, 13.305], [1.018, 9.478, 19.267], [0.616, 7.298, 13.67], [1.952, 9.94, 14.4], [7.22, 8.965, 15.099], [9.362, 7.34, 18.002], [6.345, 4.309, 17.093], [1.824, 1.455, 15.182], [4.096, 7.603, 18.159]]}, "structure_after_r2SCAN": {"cell_angstrom": [10.5, 10.5, 28.0], "elements": "Si O O O O O O O O O Si O Si O O Si Si Si O O O O Si O O O O O Si O O Si O O O Si Si O O O O O O O O Si O Si O O Si Si Si O Si Si Si Si O O Si O O Si O O O Si O O Si O O O Hf Hf Hf O O Hf Hf O O O O Hf O O O Hf O O Hf O O O Hf O O Hf Hf Hf O Hf O O O O Hf O Hf O O O Hf Hf O O O O Hf O Hf O Hf O O O O Hf O O O O O O O Hf O O O O Hf Hf O Bi O Bi O Bi O O Bi O", "tags": "1011111110001011000010010010010011111100010010001011111110001100110001112112111111112222111212121212212112212222211121222121221212221121112112221111111111", "positions_angstrom": [[7.699, 4.38, 12.94], [1.604, 3.578, 8.567], [8.992, 1.624, 9.582], [0.387, 2.879, 10.785], [8.084, 5.28, 11.646], [8.102, 9.682, 9.772], [4.053, 6.518, 15.481], [5.108, 5.253, 10.795], [5.516, 9.382, 10.532], [5.848, 6.997, 8.93], [1.526, 3.075, 7.034], [8.261, 9.441, 5.303], [8.216, 1.263, 12.74], [1.726, 1.472, 6.968], [9.858, 7.147, 11.914], [9.931, 8.07, 16.518], [8.939, 3.014, 5.949], [4.393, 4.19, 6.976], [9.164, 0.213, 7.426], [5.529, 4.785, 5.917], [4.483, 1.243, 10.172], [5.599, 0.946, 6.131], [9.341, 0.075, 5.808], [9.351, 9.457, 15.845], [7.541, 5.536, 7.487], [2.897, 3.779, 6.37], [5.076, 2.946, 12.045], [0.413, 10.182, 5.546], [8.28, 0.438, 8.746], [2.167, 7.442, 12.193], [4.138, 5.215, 8.209], [7.196, 8.347, 5.935], [1.389, 5.379, 10.52], [7.405, 8.003, 11.693], [0.621, 0.214, 10.005], [10.223, 1.424, 10.608], [1.468, 9.453, 9.418], [6.176, 4.862, 13.243], [1.435, 9.415, 7.786], [3.192, 10.084, 5.898], [8.231, 4.339, 5.245], [9.676, 0.974, 12.07], [5.116, 2.912, 7.672], [6.744, 0.899, 8.461], [8.45, 6.8, 9.623], [7.1, 5.345, 5.927], [7.702, 2.66, 6.972], [7.386, 6.855, 8.431], [2.93, 9.676, 10.102], [7.171, 6.848, 5.247], [1.554, 3.813, 10.158], [4.634, 6.074, 9.488], [3.886, 2.096, 11.399], [7.171, 0.167, 12.073], [4.398, 10.214, 9.709], [8.461, 6.791, 11.246], [7.067, 9.437, 11.002], [1.708, 10.411, 6.53], [7.702, 8.119, 7.464], [9.097, 1.572, 5.157], [4.931, 4.548, 12.262], [3.568, 4.926, 13.011], [4.488, 10.1, 8.127], [6.295, 1.896, 7.27], [0.998, 7.984, 9.883], [3.214, 1.166, 12.543], [5.653, 8.899, 5.953], [4.717, 10.113, 6.518], [10.487, 3.394, 6.46], [2.897, 3.209, 10.786], [1.956, 6.91, 10.675], [3.388, 6.987, 9.909], [4.459, 6.477, 22.666], [5.193, 1.369, 17.391], [2.893, 5.106, 14.86], [5.898, 9.98, 21.14], [9.985, 4.824, 15.582], [0.652, 3.005, 19.041], [1.408, 4.597, 16.473], [1.645, 1.223, 18.527], [1.968, 8.354, 18.452], [9.113, 4.906, 17.373], [6.496, 6.455, 18.89], [0.638, 1.041, 16.765], [2.017, 6.479, 22.615], [0.647, 2.98, 21.134], [9.709, 9.979, 22.666], [4.783, 1.23, 20.848], [8.463, 10.248, 18.696], [4.775, 9.888, 17.158], [6.192, 3.081, 19.008], [10.032, 8.23, 20.852], [7.563, 8.509, 18.606], [4.784, 8.228, 20.853], [1.005, 5.603, 14.181], [10.033, 4.73, 20.85], [9.138, 1.133, 16.163], [2.017, 2.98, 22.608], [10.109, 2.648, 15.104], [8.563, 4.728, 22.243], [5.9, 2.979, 21.144], [7.039, 1.165, 18.477], [9.709, 6.479, 22.666], [1.832, 4.6, 18.447], [5.899, 9.88, 18.965], [4.783, 4.728, 20.852], [2.059, 1.227, 20.652], [8.576, 4.695, 14.216], [0.648, 6.48, 21.14], [2.017, 9.983, 22.613], [3.311, 4.727, 22.24], [7.268, 2.982, 22.622], [7.311, 4.725, 20.659], [7.143, 10.684, 16.511], [7.492, 4.639, 18.404], [4.648, 3.275, 17.3], [7.311, 1.234, 20.659], [2.955, 10.352, 17.741], [7.31, 8.229, 20.658], [4.458, 9.978, 22.664], [3.311, 1.227, 22.238], [8.298, 2.364, 17.483], [5.897, 6.478, 21.142], [9.587, 6.903, 15.436], [3.312, 8.228, 22.241], [7.268, 9.982, 22.613], [6.343, 8.2, 16.836], [2.061, 4.731, 20.654], [3.776, 5.143, 18.017], [8.562, 8.228, 22.242], [9.711, 2.978, 22.663], [10.032, 1.228, 20.848], [1.03, 8.167, 16.723], [2.993, 2.743, 18.264], [4.458, 2.976, 22.666], [4.84, 9.856, 15.092], [3.743, 3.404, 15.536], [5.045, 6.519, 17.203], [7.268, 6.48, 22.615], [8.232, 0.819, 14.291], [1.203, 6.486, 18.974], [2.06, 8.229, 20.658], [0.648, 9.979, 21.138], [8.563, 1.229, 22.242], [7.81, 2.799, 12.528], [3.533, 9.695, 13.317], [0.839, 9.921, 19.092], [0.502, 7.595, 13.571], [1.854, 10.177, 14.402], [7.147, 9.303, 14.975], [9.164, 7.691, 17.881], [6.155, 4.732, 16.917], [1.646, 1.739, 14.973], [3.906, 8.033, 17.938]]}, "run_times": ["melt and quench of 2 cells with the learned potential PET-MAD, 64 runs (154 atoms): 1,754 to 5,091 s each on 4 vCPUs (AMD EPYC, Intel Xeon).", "r²SCAN relaxation, 128 runs (154 atoms): 95 to 1,143 s each on 16 vCPUs (AMD EPYC, Intel Xeon).", "HSE06 single point, 4 runs (154 atoms): 344 to 1,081 s each on 16 vCPUs (AMD EPYC, Intel Xeon)."]}